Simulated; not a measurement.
{"property": "core-level binding energies and their shifts (XPS)", "surface": "bare α-Al₂O₃(0001)", "species": "SiH3(NEt2) ((diethylamino)silane), after a reaction on the surface. It is split into C4H12NSi (bonded to the surface's Al and O) and H (bonded to the surface's Al). Within the adsorbate 1 Si–H bond opened. Within the slab 1 Al–O bond opened.", "structure_from": "r²SCAN+rVV10 in our DFT code relaxed it, after a search with a learned potential. That search was for the whole adsorbate and met this product on the way, so other products may lie lower, and the barrier to it wasn't calculated. In that functional it lies at -2.62 eV from the clean slab and the free adsorbate.", "series": ["Core levels of the products of the adsorption of the monoaminosilanes on bare α-Al₂O₃(0001), changing the amino group", "Core levels of the products of the adsorption of SiH3(NEt2) on bare oxides, changing the oxide", "Core levels of the products of the adsorption of SiH3(NEt2) on α-Al₂O₃(0001), changing how the surface is ended"], "slab": "The slab was cut from the bulk crystal, with 4 Al–O₃–Al layers, of which the lowest is held. Its back is bare and relaxed. Here its cell has 56 Al, 84 O, Si, 13 H, 4 C and N in all, on 1.37 nm², which makes 0.73 of the added species per nm².", "definition": "A binding energy is the energy that takes one electron out of that atom's core shell, with the other electrons relaxed and the nuclei held, as in the main line of an X-ray photoelectron spectrum (XPS). It counts from the clean face's vacuum level, with the substrate's own lines held where they are on the clean face, as spectra are aligned in practice. A measured spectrum counts from the sample's Fermi level, and so lies several eV lower, so it's the distances between the lines here, the substrate's included, that compare with one. A shift is this line less the other, so that a positive one is a higher binding energy. Its initial-state part is the change in the depth of the shell's Kohn–Sham level without a hole, and its final-state part is the rest, which is negative where the hole is better screened. Satellites, multiplets and vibrations are left out.", "method": "Plane-wave PAW DFT in VASP 6.6.1, in r²SCAN, HSE06 and PBEsol, all on that one structure, with a cutoff of 450 eV, real-space projectors, Gaussian smearing of 0.05 eV, the Γ point, and the Coulomb kernel cut off across the vacuum. The PAW files are Al_GW, O, Si_GW, H, C and N_GW. Each energy is the difference of two self-consistent total energies, with and without the hole (ΔSCF). The hole is spherical and has no spin, and the rest of the core is frozen. The runs have no spin. The electron leaves the slab. Our own classical correction turns the thin slab, with a hole in every cell, into a thick solid with one hole. It treats the hole as a charge in a layered dielectric (after Komsa and Pasquarello, Phys. Rev. Lett. 110, 095505, 2013), whose permittivity is the slab's own answer to a field in r²SCAN. With a hole the bands' fillings are held, with few or no empty bands, so VASP's warnings of too few bands and of their order are expected. The energy is minimised until a step gains under 3 meV, or for at most 16 steps (twice, if those still gain over 30), in PBEsol from the ground state's orbitals, and then in each other functional from the last one's. That aims at the state which grows out of the ground state, though where the hole pulls an empty level down, electrons can drift into it. Charges are Bader's, from critic2, and count the hole's own. They're only a rough guide to a shift, since a hole makes its atom's basin swell, and the border between two atoms of one element moves easily. So a species' gain of Bader electrons overstates what the hole draws from the slab, most of all where its atom is bonded to the surface. A bond here is a distance within about 0.4 Å of the sum of two covalent radii. For H that is 0.3 Å, so a line's fragment may be named without an H that bridges to the surface.", "scale": "The calculation gives only differences, so each functional is made to match one measured line of each element, which no shift depends on: Si 2p3/2 at 107.1 eV in SiH4 gas (our estimate from the 107.3 eV that Ozaki et al., 2016 give for Si 2p, which we take for the doublet's centre); N 1s at 405.52 eV in NH3 gas (as given by Jana and Herbert, 2023); C 1s at 290.84 eV in CH4 gas (as given by Wang and Chong, 2025); O 1s at 539.9 eV in H2O gas (as given by Ozaki et al., 2016); Al 2p3/2 at 72.7 eV from the Fermi level in aluminium (as given by Preobrajenski et al., 2021), with HSE06 made to match r²SCAN on AlCl3 gas instead. ", "known_errors": "Our lab check was on OH, water and small molecules on oxides, half of them on TiO₂. r²SCAN missed 14 measured shifts between two lines of one element in one sample by 0.30 eV on average, or 11% of their mean size (HSE06 by 0.31 eV and PBEsol by 0.29 eV), and by 1.1 at most, and had the right sign in 14 of the 14 of 0.2 eV or more. It missed 4 distances between lines of unlike elements by 0.34 eV on average, or 0.16% (HSE06 by 0.26 eV and PBEsol by 0.53 eV), and by 0.5 at most. That met our own marks. It had no case like this one, with such a species on this sort of substrate, so these values' errors may be larger. The scale of Al is set in a metallic crystal, and carries over to other materials less well. On such scales r²SCAN's binding energies of gases were off from measurements by -0.1 to +0.1 eV for Sn, -1.2 to -0.3 eV for Ti, -1.1 to -0.3 eV for Cr, +0.3 to +0.4 eV for Fe and +0.2 to +0.9 eV for Co (at most 0.3%), and no other element was tested. A distance between such a line and another element's has that error too, and shifts between like compounds should be surer. On the molecules by which we chose the PAW files, r²SCAN's shifts differed on average from those of all-electron PySCF, whose whole core relaxes, by 0.18 eV for Si (7%; 6 molecules; 0.11 eV in the final-state part alone), 0.04 eV for N (1%; 8 molecules; 0.02 eV in the final-state part alone), 0.05 eV for C (1%; 10 molecules; 0.03 eV in the final-state part alone), 0.03 eV for O (2%; 8 molecules; 0.05 eV in the final-state part alone) and 0.15 eV for Al (6%; 6 molecules; 0.09 eV in the final-state part alone). In tests on a few insulators and semiconductors, a line moved by 0.03 eV on average and 0.16 at most with the holes twice as far apart, at the same coverage (21 holes, in PBEsol); by 0.03 eV on average and 0.10 at most with a thicker slab (9 holes, in PBEsol); by 0.01 eV on average and 0.08 at most with a finer k-mesh (15 holes, in PBEsol); by 0.03 eV on average and 0.13 at most with a cutoff of 600 eV and exact projectors (9 holes, in r²SCAN). Between our thin slabs of one compound, the distance of the substrate's own lines from each other varies by up to about 0.4 eV (0.7 in SrTiO₃). No shift of a surface species from a free molecule was checked against measurements, and such a one also has the error of the face's vacuum level. The lines are for this coverage, and include the field of the species in the other cells. In three PBEsol tests outside metals, a quarter of the coverage moved a line by 0.14 to 0.37 eV, or 14 to 27% of the species' change to the vacuum level. A line also depends on its structure: bonds 0.02 Å shorter moved one molecule's Hf 4f by 0.22 eV.", "substrate": {"about": "Its own lines are of a hole on one atom near the clean slab's middle, which is only 3 Å under its outermost atoms, moved by their initial-state shifts to the mean of that element's atoms there.", "binding_energy_eV": {"Al 2p3/2": {"r²SCAN": 78.69, "HSE06": 78.57, "PBEsol": 78.47}, "O 1s": {"r²SCAN": 535.34, "HSE06": 535.24, "PBEsol": 535.46}}, "electronic_permittivity_in_the_slab's_middle_in_r²SCAN": 3.2, "change_of_the_vacuum_level_from_the_clean_face's_in_r²SCAN_eV": -0.33}, "lines": [{"line": "Si 2p3/2", "atom": "Si1", "which_is": "Si in C4H12NSi, bonded to 2 H and N, and to O of the surface", "atoms_like_it_with_itself": 1, "bond_lengths_ang": {"H": [1.47, 1.47], "N": [1.86], "surface O": [1.69]}, "height_over_the_clean_face's_outermost_heavy_atom_ang": 1.9, "binding_energy_eV": {"r²SCAN": 106.96, "HSE06": 107.02, "PBEsol": 106.86}, "shifts": [{"from": "free SiH3(NEt2)'s Si bonded to 3 H and N", "eV": {"r²SCAN": 0.41, "HSE06": 0.45, "PBEsol": 0.34}, "initial-state_part_in_r²SCAN_eV": 1.46, "final-state_part_in_r²SCAN_eV": -1.05}], "in_r²SCAN": {"bader_charge_without_and_with_the_hole_e": [2.85, 2.33], "species'_gain_of_bader_electrons_with_the_hole": 0.36, "correction_for_the_hole's_images_already_included_eV": 2.48}}, {"line": "N 1s", "atom": "N2", "which_is": "N in C4H12NSi, bonded to 2 C and Si, and to Al of the surface", "atoms_like_it_with_itself": 1, "bond_lengths_ang": {"C": [1.5, 1.5], "Si": [1.86], "surface Al": [1.94]}, "height_over_the_clean_face's_outermost_heavy_atom_ang": 2.1, "binding_energy_eV": {"r²SCAN": 404.45, "HSE06": 404.54, "PBEsol": 404.58}, "shifts": [{"from": "free SiH3(NEt2)'s N bonded to 2 C and Si", "eV": {"r²SCAN": 0.49, "HSE06": 0.55, "PBEsol": 0.45}, "initial-state_part_in_r²SCAN_eV": 1.57, "final-state_part_in_r²SCAN_eV": -1.08}], "in_r²SCAN": {"bader_charge_without_and_with_the_hole_e": [-1.59, -1.37], "species'_gain_of_bader_electrons_with_the_hole": 0.17, "correction_for_the_hole's_images_already_included_eV": 2.53}}, {"line": "C 1s", "atom": "C3", "which_is": "C in C4H12NSi, bonded to 2 H, N and C", "atoms_like_it_with_itself": 2, "bond_lengths_ang": {"H": [1.09, 1.09], "N": [1.5], "C": [1.52]}, "height_over_the_clean_face's_outermost_heavy_atom_ang": 2.8, "binding_energy_eV": {"r²SCAN": 291.04, "HSE06": 291.1, "PBEsol": 291.04}, "shifts": [{"from": "free SiH3(NEt2)'s C bonded to 2 H, N and C", "eV": {"r²SCAN": -0.35, "HSE06": -0.32, "PBEsol": -0.38}, "initial-state_part_in_r²SCAN_eV": 0.61, "final-state_part_in_r²SCAN_eV": -0.96}], "in_r²SCAN": {"bader_charge_without_and_with_the_hole_e": [0.28, -0.77], "species'_gain_of_bader_electrons_with_the_hole": 0.12, "correction_for_the_hole's_images_already_included_eV": 2.6}}, {"line": "C 1s", "atom": "C4", "which_is": "C in C4H12NSi, bonded to 3 H and C", "atoms_like_it_with_itself": 2, "bond_lengths_ang": {"H": [1.09, 1.09, 1.09], "C": [1.52]}, "height_over_the_clean_face's_outermost_heavy_atom_ang": 3.0, "binding_energy_eV": {"r²SCAN": 290.01, "HSE06": 290.03, "PBEsol": 290.01}, "shifts": [{"from": "free SiH3(NEt2)'s C bonded to 3 H and C", "eV": {"r²SCAN": -0.47, "HSE06": -0.46, "PBEsol": -0.51}, "initial-state_part_in_r²SCAN_eV": 0.36, "final-state_part_in_r²SCAN_eV": -0.83}], "in_r²SCAN": {"bader_charge_without_and_with_the_hole_e": [0.02, -1.11], "species'_gain_of_bader_electrons_with_the_hole": 0.09, "range_of_the_like_atoms'_initial-state_shifts_from_this_one_eV": [0.0, 0.23], "correction_for_the_hole's_images_already_included_eV": 2.62}}, {"line": "O 1s", "atom": "O5", "which_is": "surface O bonded to 2 Al, and to Si of the species", "atoms_like_it_with_itself": 1, "bond_lengths_ang": {"Al": [1.92, 1.96], "species Si": [1.69]}, "height_over_the_clean_face's_outermost_heavy_atom_ang": 0.3, "binding_energy_eV": {"r²SCAN": 536.91, "HSE06": 536.82, "PBEsol": 536.95}, "shifts": [{"from": "the substrate's own line", "eV": {"r²SCAN": 1.57, "HSE06": 1.58, "PBEsol": 1.48}, "initial-state_part_in_r²SCAN_eV": 1.49, "final-state_part_in_r²SCAN_eV": 0.08}], "in_r²SCAN": {"bader_charge_without_and_with_the_hole_e": [-1.68, -0.98], "correction_for_the_hole's_images_already_included_eV": 2.32}}, {"line": "Al 2p3/2", "atom": "Al6", "which_is": "surface Al bonded to 3 O, and to N of the species", "atoms_like_it_with_itself": 1, "bond_lengths_ang": {"O": [1.71, 1.72, 1.73], "species N": [1.94]}, "height_over_the_clean_face's_outermost_heavy_atom_ang": 0.3, "binding_energy_eV": {"r²SCAN": 78.14, "HSE06": 78.08, "PBEsol": 78.04}, "shifts": [{"from": "the substrate's own line", "eV": {"r²SCAN": -0.55, "HSE06": -0.5, "PBEsol": -0.44}, "initial-state_part_in_r²SCAN_eV": -0.76, "final-state_part_in_r²SCAN_eV": 0.21}], "in_r²SCAN": {"bader_charge_without_and_with_the_hole_e": [2.46, 2.93], "correction_for_the_hole's_images_already_included_eV": 2.3}}, {"line": "Al 2p3/2", "atom": "Al7", "which_is": "surface Al bonded to H and 3 O", "atoms_like_it_with_itself": 1, "bond_lengths_ang": {"H": [1.59], "O": [1.72, 1.72, 1.92]}, "height_over_the_clean_face's_outermost_heavy_atom_ang": 0.6, "binding_energy_eV": {"r²SCAN": 78.17, "HSE06": 78.11, "PBEsol": 78.09}, "shifts": [{"from": "the substrate's own line", "eV": {"r²SCAN": -0.52, "HSE06": -0.46, "PBEsol": -0.38}, "initial-state_part_in_r²SCAN_eV": -0.79, "final-state_part_in_r²SCAN_eV": 0.27}], "in_r²SCAN": {"bader_charge_without_and_with_the_hole_e": [2.42, 2.76], "correction_for_the_hole's_images_already_included_eV": 2.31}}], "agreement_of_the_functionals": {"shifts_whose_sign_they_agree_on": 7, "shifts_whose_sign_they_disagree_on": 0, "their_mean_span": "0.09 eV, or 15% of the shifts' mean size"}, "clean_face's_top_atoms'_binding_energies_in_r²SCAN_eV": ["Al bonded to 3 O, 0.0 Å deep: 79.04", "O bonded to 3 Al, 0.1 Å deep: 535.48", "Al bonded to 6 O, 1.0 Å deep: 78.19", "Al bonded to 6 O, 1.3 Å deep: 78.65"], "structure": {"about": "In Å, with z along the outward normal. The atoms with lines are numbered, and the rest of the species and the slab's nearest atoms follow.", "cell_ang": [[12.576, 0.0, 0.0], [-6.288, 10.891, 0.0], [0.0, 0.0, 22.0]], "atoms": ["Si1 0.00 0.00 0.00", "N2 1.74 -0.61 0.25", "C3 2.60 0.41 0.93", "C4 3.14 -2.51 1.14", "O5 -0.54 0.28 -1.57", "Al6 2.33 -0.79 -1.59", "Al7 -2.35 0.86 -1.27", "H 0.05 1.29 0.71", "H -0.78 -1.08 0.62", "C 1.74 -1.94 0.94", "C 2.32 0.59 2.41", "H 3.05 -3.51 1.56", "H 3.74 -1.92 1.83", "H 3.67 -2.60 0.19", "H 1.16 -2.62 0.32", "H 1.23 -1.85 1.91", "H 2.47 1.34 0.39", "H 3.65 0.12 0.78", "H 2.56 -0.30 2.99", "H 2.95 1.40 2.80", "H 1.28 0.86 2.60", "H -2.30 0.80 0.32", "O 3.89 -1.37 -2.01", "O -2.43 2.41 -2.02", "O 2.05 0.84 -2.05", "O -3.40 -0.25 -2.05", "O 1.03 -1.82 -2.10", "Al 0.53 1.30 -2.86", "Al -0.33 -1.40 -3.28", "O 2.96 -3.79 -1.98", "O 0.15 2.81 -1.98", "O -1.49 -2.21 -2.02", "O 0.77 -0.16 -4.13", "O -0.85 1.73 -4.09", "O -5.06 1.73 -1.99", "O 5.54 -3.40 -1.99", "Al -3.93 2.83 -2.87", "Al 1.46 -3.38 -2.88", "Al 5.02 -0.27 -2.86", "O 2.55 -2.43 -4.17", "O 3.64 0.21 -4.16", "O 0.32 -4.47 -2.00", "O 4.63 1.25 -1.99", "O 3.01 3.28 -1.99", "O -1.90 -0.86 -4.15"]}, "run_times": ["the ground state of a slab in VASP, in PBEsol and then r²SCAN and then HSE06, with its answer to a field (159 atoms): 2,577 s on 16 vCPUs (AMD EPYC).", "a core hole of a slab in VASP, in PBEsol and then r²SCAN and then HSE06, 7 runs (159 atoms): 804 to 1,514 s each on 16 vCPUs (AMD EPYC, Intel Xeon)."]}